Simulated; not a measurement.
{"material": "amorphous Fe₃₉Co₃₃B₂₈", "nominal_atomic_percent": {"B": 28.0, "Co": 33.0, "Fe": 39.0}, "how_its_cells_were_made": "The learned potential PET-OMat-S 1.0 cooled 4 melts of about 100 atoms (starting temperature 2500 to 2700 K) at 69 to 73 K/ps, with its pressure corrected to DFT's, to 45% of their starting temperature, and then to 300 K in a few ps. VASP, in r²SCAN at one k-point, with collinear spin from a ferromagnetic start, then relaxed each glass's atoms and volume at 0 K. So fast a quench leaves more disorder than a real glass has, and the composition may really crystallise or unmix.", "cell": "Number 1 of 4. One cell's values scatter about the glass's.", "atoms_in_the_cell": {"B": 28, "Co": 32, "Fe": 38}, "structure": {"method": "A learned potential's quench, relaxed in r²SCAN by VASP.", "cubic_cell_side_angstrom": 9.784, "positions_angstrom": {"B": [[9.63, 8.69, 2.88], [3.57, 8.65, 7.79], [1.04, 0.09, 5.99], [6.79, 4.54, 7.15], [2.13, 0.19, 7.61], [5.59, 3.57, 0.69], [6.51, 5.54, 1.49], [3.41, 4.53, 4.11], [0.07, 9.44, 9.46], [4.9, 9.08, 2.9], [4.7, 1.76, 7.97], [2.46, 0.01, 4.88], [4.23, 2.5, 6.4], [0.09, 2.65, 4.63], [1.77, 2.12, 3.74], [1.75, 0.7, 9.38], [9.07, 3.66, 1.2], [3.05, 4.62, 1.0], [9.04, 0.73, 2.45], [0.43, 5.89, 9.42], [5.88, 2.8, 3.52], [5.25, 5.45, 6.57], [6.61, 8.81, 2.28], [5.72, 9.36, 5.8], [2.85, 1.19, 1.05], [6.9, 9.78, 0.25], [8.3, 6.13, 4.29], [8.89, 7.2, 6.93]], "Co": [[5.11, 9.52, 1.02], [8.56, 5.59, 0.86], [6.69, 5.2, 3.56], [8.59, 5.38, 7.76], [1.07, 0.15, 1.48], [5.21, 7.05, 2.26], [1.86, 8.44, 9.05], [8.49, 9.09, 1.17], [3.19, 4.27, 6.17], [4.41, 7.7, 9.32], [8.08, 0.23, 8.46], [3.99, 8.45, 4.51], [8.97, 4.42, 3.29], [4.7, 6.0, 4.67], [7.03, 1.1, 2.02], [0.64, 3.75, 6.73], [0.15, 8.89, 7.39], [3.86, 2.55, 4.37], [8.9, 7.5, 9.01], [2.69, 2.26, 7.85], [1.08, 6.49, 7.57], [7.92, 9.46, 3.8], [9.66, 3.9, 9.09], [3.13, 0.53, 2.97], [2.86, 6.0, 2.66], [1.46, 4.13, 4.23], [2.44, 6.35, 0.14], [7.51, 8.71, 6.5], [9.73, 5.78, 5.59], [0.2, 2.45, 2.51], [5.02, 3.81, 7.87], [1.36, 2.52, 0.36]], "Fe": [[0.41, 6.4, 3.31], [6.36, 7.82, 4.31], [4.95, 7.65, 6.54], [2.27, 8.22, 6.34], [7.17, 6.26, 5.93], [4.82, 1.95, 1.96], [8.83, 1.02, 5.98], [1.79, 8.28, 3.54], [4.76, 4.38, 2.5], [2.2, 4.41, 8.68], [5.64, 0.76, 4.2], [9.53, 8.14, 5.08], [1.87, 1.95, 5.75], [7.04, 4.41, 9.37], [0.37, 1.62, 8.03], [7.95, 2.79, 7.79], [0.57, 0.58, 4.04], [3.83, 2.9, 0.07], [8.24, 3.9, 5.6], [7.84, 2.18, 4.03], [3.52, 6.2, 7.63], [2.67, 3.09, 2.27], [3.11, 8.29, 1.53], [6.25, 6.39, 8.19], [6.69, 7.51, 0.41], [4.73, 5.43, 0.15], [7.97, 7.12, 2.55], [3.72, 0.42, 9.11], [3.9, 0.44, 6.38], [6.33, 1.55, 6.52], [1.01, 4.8, 1.48], [5.75, 9.44, 8.12], [6.2, 1.88, 9.4], [0.61, 7.46, 1.2], [8.71, 1.74, 0.42], [7.17, 3.45, 1.94], [2.3, 6.27, 5.1], [5.75, 3.75, 5.37]]}}, "density": {"method": "The volume that VASP's r²SCAN gave after the learned potential's quench.", "known_error": "Against 31 measured amorphous metals it was 3% high on average, and its root-mean-square error in a change was 9%.", "g_per_cm3": 7.64}}